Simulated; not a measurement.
{"formula": "Fe2CoSi", "space_group": "F-43m", "property": "relaxed structure and ground state", "method": {"name": "r²SCAN+D3", "program": "dft", "in_general": "The crystal is relaxed with density functional theory in a plane-wave PAW code, using r²SCAN+D3, with spin. That is r²SCAN, a meta-GGA functional, with the D3(BJ) correction for dispersion forces. DFT starts from a learned potential's guess (PET-MAD or PET-OMat) where that lies near the starting structure, and from the starting structure too where the guess goes far. A few collinear magnetic orders are tried wherever a moment survives, and the relaxation keeps the starting symmetry unless such an order lowers it. All this is at 0 K, for perfectly ordered crystals, without zero-point energy, spin–orbit coupling or a Hubbard U. D3 adds an attraction between pairs of atoms, whose strength goes by their elements and their numbers of neighbours. It is used with Becke–Johnson damping and without its three-body term. D4 has one, but its pair terms differ too, since they depend on charges and have other fitted numbers. In the binding between layers, chains or molecules, that difference outweighed the triples in about half of 38 crystals that we compared. For some elements the pairs' strength can change abruptly with the number of neighbours, which put steps of up to 75 meV per atom in the energies of their measured crystals as we scaled the cells. Such steps turned up with Cr, Mn, Fe, Co, Ni, Ge, Mo, Tc, Ru, Pd, In, Sn, W, Re, Tl and Pb, though seldom with some of them.", "caveats": ["In our tests, without D3, r²SCAN made most magnetic metals' net moments too large, a few by over half. A weak moment can be several times too large, and even a large one may not be real.", "r²SCAN puts the magnetic metals Cr, Fe and Co too low in energy beside many of their compounds, so one that has been made can seem unstable, most of all where that element is among its competing phases. In our tests, the formation energies of CoSb, Co₂P, Zr₂Co, HfCo₂, FeGe, FeSi and Cr₃Si lay about 0.1 to 0.2 eV per atom above measured ones, but those of Pt's alloys with Cr or Fe (CrPt₃, FePt, FePt₃ and Fe₃Pt) lay about as far below."]}, "notes": ["r²SCAN puts the magnetic metals Cr, Fe and Co too low in energy beside many of their compounds, so one that has been made can seem unstable, most of all where that element is among its competing phases. In our tests, the formation energies of CoSb, Co₂P, Zr₂Co, HfCo₂, FeGe, FeSi and Cr₃Si lay about 0.1 to 0.2 eV per atom above measured ones, but those of Pt's alloys with Cr or Fe (CrPt₃, FePt, FePt₃ and Fe₃Pt) lay about as far below.", "In our tests, without D3, r²SCAN made most magnetic metals' net moments too large, a few by over half. A weak moment can be several times too large, and even a large one may not be real.", "The dispersion term of r²SCAN+D3 can change abruptly with an atom's number of neighbours. As we scaled measured crystals' cells, this put steps of up to 43 meV per atom in the energies of some with Fe, and of up to 15 meV per atom in the energies of some with Co. We didn't check this crystal or its elements' references for such a step. One could make its cell and energy wrong."], "structure": {"cell": {"a": 5.54}, "sites": [["Fe", "4a", 0, 0, 0], ["Fe", "4c", 0.25, 0.25, 0.25], ["Co", "4b", 0.5, 0.5, 0.5], ["Si", "4d", 0.75, 0.75, 0.75]], "relaxed_in": "r²SCAN+D3", "starting_structure": "a calculated one from the Materials Project", "before_relaxation": {"space_group": "F-43m", "cell": {"a": 5.559}, "sites": [["Fe", "4a", 0, 0, 0], ["Fe", "4c", 0.25, 0.25, 0.25], ["Co", "4b", 0.5, 0.5, 0.5], ["Si", "4d", 0.75, 0.75, 0.75]]}}, "values": {"volume_Å3_per_atom": 10.63, "density_g_per_cm3": 7.76, "formation_energy_eV_per_atom": -0.353, "band_gap_eV": 0.0, "magnetic_order": "ferromagnetic", "net_spin_moment_μB_per_formula_unit": 5.16, "largest_atomic_spin_moment_μB": 2.8}, "notes_on_the_results": {"notes": ["Relaxed Fe₂CoSi: space group F-43m, 4 atoms in the primitive cell, 10.63 Å³ per atom, 7.76 g/cm³", "Neighbours: Fe1 has 4 Fe at 2.40 Å, 4 Si at 2.40 Å and 6 Co at 2.77 Å. Fe2 has 4 Co at 2.40 Å, 4 Fe at 2.40 Å and 6 Si at 2.77 Å. Co has 10 Fe (4 at 2.40 and 6 at 2.77 Å) and 4 Si at 2.40 Å. Si has 10 Fe (4 at 2.40 and 6 at 2.77 Å) and 4 Co at 2.40 Å. The shortest Co–Co distance is 3.92 Å and Si–Si 3.92 Å.", "Formation energy: −0.353 eV per atom, from ferromagnetic bcc Fe (space group Im-3m), ferromagnetic fcc Co (space group Fm-3m; r²SCAN+D3 puts this form 24 meV per atom lower than hcp Co) and Si (space group Fd-3m).", "Magnetism: ferromagnetic, with a net moment of 5.16 μB per formula unit (μ₀M = 1.415 T). The moments within atomic spheres, whose radii are about 0.4 of each atom's shortest bond and so grow with it, are Fe1 1.52, Fe2 2.80, Co 1.18, Si −0.06 μB.", "This is the lowest state found from 17 collinear starts. On the structure relaxed from parallel spins, rougher runs with fewer k-points give the states these energies in meV per Fe or Co atom, by the share of pairs that are opposed: parallel, 0; 1/4 of Fe1–Fe2 at 2.40 Å and 1/3 of Co–Fe1 at 2.77 Å, +120; 1/4 of Fe1–Fe2 at 2.40 Å and half of Co–Fe1 at 2.77 Å, +139; all of Fe1–Fe2 at 2.40 Å and all of Co–Fe1 at 2.77 Å (0.9 μB on Co), +370. With each relaxed and with the full k-points, the best other state of short period lies 133 meV per Fe or Co atom higher. An order that turns over less often, as with two layers up and two down, or unevenly, as with one spin in four, lies closer to parallel spins, at +108 meV per Fe or Co atom with the full k-points, but isn't counted as the best other state. The list leaves out further states, from +220 up.", "Band gap (r²SCAN+D3): none, so it is a metal. The density of states at the Fermi level, averaged over about 0.1 eV, is 0.49 per eV per atom. Its spin polarisation is 1%, in favour of the minority spin. It isn't a half-metal: the minority spin has a gap of 0.32 eV, but the Fermi level lies 0.16 eV below it."]}, "run_times": {"this_calculation": ["The learned potential PET-OMat, first guess at the structure, which DFT may not use (4 atoms): 11 s on 4 vCPUs (AMD EPYC).", "r²SCAN+D3 single point, 11 runs: from 5 s (4 atoms, 6×6×6 k-mesh, spin-polarised) to 27 s (8 atoms, 512 k-points, spin-polarised, light settings) on 4 vCPUs (AMD EPYC), summing to 1.7 min.", "r²SCAN+D3 single point, 4 runs (spin-polarised): from 7 s (8 atoms, 1,323 k-points) to 27 s (16 atoms, 500 k-points) on 16 vCPUs (AMD EPYC), summing to 54 s.", "r²SCAN+D3 relaxation (4 atoms, 1,024 k-points, spin-polarised, 6 steps): 15 s on 4 vCPUs (AMD EPYC).", "r²SCAN+D3 relaxation, 5 runs (spin-polarised): from 7 s (4 atoms, 17×17×17 k-mesh, 5 steps) to 40 s (16 atoms, 210 k-points, 7 steps) on 16 vCPUs (AMD EPYC), summing to 92 s.", "r²SCAN+D3 single point, 7 runs (spin-polarised, light settings): from 9 s (4 atoms, 9×9×9 k-mesh) to 5.4 min (8 atoms, 512 k-points) on 4 vCPUs (AMD EPYC), summing to 15 min.", "r²SCAN+D3 single point (8 atoms, 512 k-points, spin-polarised, light settings): 2.0 min on 16 vCPUs (Intel Xeon).", "r²SCAN+D3 single point with band energies, 3 runs (4 atoms, 17×17×17 k-mesh, spin-polarised): from 15 s (bands at 11 k-points) to 22 s (bands at 177 k-points) on 4 vCPUs (AMD EPYC), summing to 52 s.", "s-dftd3, D3 dispersion energies at several volumes (4 atoms): 1 s on 4 vCPUs (AMD EPYC).", "Together these used 2.4 vCPU-hours."]}}